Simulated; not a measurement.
{"material": "amorphous Si₇₂Zn₂₈ oxide", "family": "silicate glasses and oxynitrides", "design": {"base": "Si", "second": "Zn", "second_percent": 28, "third": null, "third_percent": 0, "fourth": null, "fourth_percent": 0, "nitrogen": 0}, "nominal_atomic_percent": {"O": 63.24, "Si": 26.47, "Zn": 10.29}, "method": "The learned potential PET-MAD-S 1.6 cooled 6 melts of about 98 atoms (starting temperature 3900 to 4300 K) at 86 to 96 K/ps, with its pressure corrected to DFT's, to 45% of their starting temperature, and then to 300 K in a few ps. r²SCAN+rVV10 then relaxed each glass's atoms and volume at 0 K. Springs kept the hot anions from pairing. So fast a quench leaves more disorder than a real glass has, and the composition may really crystallise or unmix. VASP then calculated the cells in r²SCAN+rVV10 at one k-point, without spin. A cell counts as relaxed if no force is over 0.15 eV/Å. A learned potential proposes how the ions follow a strain or a field, and directions in which it slides are pinned. That can leave one cell's modulus a fifth too high. The moduli are Voigt's averages, an upper bound. Neighbours are counted within 1.32 times the cation's usual distance to its three nearest anions, and their means are over the cations. The mean bond length averages each kind of bond's median. The formation energy is from the elements' crystals and molecules, whose runs had their own cutoff and k-meshes, with no correction. The electrons' responses are plain r²SCAN's. The spectrum is of independent electrons on a finer mesh, with the empty bands raised by HSE06's shift. Tauc's line is fitted where α is 30,000 to 200,000 per cm, and no gap is given where it ends well below the cells' lowest transitions. The index is at 633 nm, from ε∞ in a finite field, with that spectrum's dispersion.", "check_against_measurements": {"summary": "Against measurements on dense films and bulk glasses of oxides and oxynitrides, this method's mean error, and its root-mean-square error in a change, were: density 1% low and 5% (45 cases); Young's modulus 18% low and 21% (29 cases); index 1% high and 3% (34 cases); dielectric constant κ 3% low and 37% (76 cases); Tauc gap 13% low and 23% (31 cases, and 1 with no value). Over amorphous materials of all sorts, they were 1% high and 2% for 50 bond lengths, and 1% high and 13% for 53 coordination numbers. No formation energy or thermal conductivity was compared.", "properties": {"density": {"bar": "met", "least_change_taken_as_resolved": "12%"}, "Young's modulus": {"bar": "missed, with an error in a change of 21% (23% among films), against a bar of 11% and 64% for predicting no change", "least_change_taken_as_resolved": "26%"}, "refractive index": {"bar": "missed, with an error in a change of 4.1% among films, against a bar of 3.5% and 19% for predicting no change", "least_change_taken_as_resolved": "7%"}, "dielectric constant κ": {"bar": "missed, with an error in a change of 37% (45% among films), against a bar of 15% and 90% for predicting no change", "least_change_taken_as_resolved": "57%"}, "Tauc gap": {"bar": "missed, with an error in a change of 23%, against a bar of 9% and 39% for predicting no change", "least_change_taken_as_resolved": "26%"}, "mean bond length": {"bar": "missed, with an error in a change of 2.7% among films, against a bar of 2% and 22% for predicting no change", "least_change_taken_as_resolved": "4%"}, "mean coordination number": {"bar": "missed, with an error in a change of 13% (15% among films), against a bar of 10% and 69% for predicting no change", "least_change_taken_as_resolved": "17%"}}}, "density_g_per_cm3": {"mean": 2.83, "standard_error": 0.064, "cells": 6}, "youngs_modulus_gpa": {"mean": 65.222, "standard_error": 5.367, "cells": 6}, "refractive_index": {"mean": 1.538, "standard_error": 0.009, "cells": 4}, "static_dielectric_constant": {"mean": 5.34, "standard_error": 0.264, "cells": 4}, "tauc_gap_ev": {"mean": 4.879, "standard_error": 0.132, "cells": 4}, "mean_coordination": {"mean": 3.991, "standard_error": 0.022, "cells": 6}, "mean_bond_length_angstrom": {"mean": 1.719, "standard_error": 0.004, "cells": 6}, "formation_energy_ev_per_atom": {"mean": -2.648, "standard_error": 0.005, "cells": 6}, "reuss_lower_bound_on_youngs_modulus_gpa": 57.931, "neighbours": {"O": {"Si": {"number": 1.678, "median_distance_angstrom": 1.621}, "Zn": {"number": 0.643, "median_distance_angstrom": 1.974}}, "Si": {"O": {"number": 4.013, "median_distance_angstrom": 1.621}}, "Zn": {"O": {"number": 3.934, "median_distance_angstrom": 1.974}}}, "spectrum": {"note": "Near and below the gap it includes the defect states that so fast a quench leaves.", "photon_energy_ev": [3.9, 4.4, 4.9, 5.4, 5.9, 6.4, 6.9, 7.4, 7.9], "epsilon_2": [0.0, 0.003, 0.006, 0.036, 0.106, 0.194, 0.287, 0.39, 0.516]}, "notes_on_the_results": {"remarks": ["HSE06's highest filled and lowest empty levels at Γ, which may be a defect's, lie 5.05, 4.25, 5.24, 5.26 eV apart in the cells. It puts the six levels on each side of the gap 1.32 eV further apart, on average, than r²SCAN does.", "Tauc's line is fitted to the cells' mean r²SCAN spectrum of independent electrons, raised by that much, where α is 30,000 to 200,000 cm⁻¹. α first reaches 10,000 cm⁻¹ at 5.55 eV and 100,000 cm⁻¹ at 7.65 eV.", "The cells' own indices are 1.525, 1.531, 1.531, 1.564, and those cells' mean density is 2.773 g/cm³."]}, "run_times": ["melt and quench on the learned potential PET-MAD-S 1.6 (with VASP's single points, to correct its pressure), 6 runs (98 to 100 atoms): 4,574 to 8,968 s each on 4 vCPUs (AMD EPYC, Intel Xeon).", "r²SCAN+rVV10 relaxation in VASP, 6 runs (98 to 100 atoms): 707 to 2,883 s each on 16 vCPUs (AMD EPYC, Intel Xeon).", "r²SCAN response to a field in VASP, 4 runs (98 atoms): 687 to 1,874 s each on 16 vCPUs (AMD EPYC, Intel Xeon).", "r²SCAN response to a field in VASP (again, by damped steps, as the Born charges had missed their sum rule) (98 atoms): 3,230 s on 16 vCPUs (AMD EPYC).", "r²SCAN+rVV10 force constants in VASP, 4 runs (98 atoms): 1,081 to 1,593 s each on 16 vCPUs (AMD EPYC, Intel Xeon).", "r²SCAN+rVV10 elastic constants in VASP, 6 runs (98 to 100 atoms): 1,708 to 3,886 s each on 16 vCPUs (AMD EPYC, Intel Xeon).", "HSE06 levels in VASP, 4 runs (98 atoms): 146 to 299 s each on 16 vCPUs (AMD EPYC).", "r²SCAN optical spectrum in VASP, 4 runs (98 atoms): 628 to 1,412 s each on 16 vCPUs (AMD EPYC)."]}